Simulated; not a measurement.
{"formula": "Cs3Pb2I5Br2", "space_group": "I4/mmm", "property": "relaxed structure and formation energy", "method": {"name": "r²SCAN+rVV10", "program": "dft"}, "notes": ["A learned potential took the relaxation's first steps, and DFT finished it. No distortion of lower symmetry was looked for, except any that an order of spins or orbitals brings, so the crystal may be unstable against one.", "The values with spin–orbit coupling rest on a further run, with no atom moved. All the others leave it out. In our tests on four compounds of Pb, formation energies lay 0.12 eV per atom below measured enthalpies on average without the coupling, and 0.03 below with it.", "The hull is built from a list of measured and predicted phases of these elements, in the same method. Most of those were relaxed by a learned potential and then loosely by DFT, which in a few left the potential's cell as it was.", "Without spin–orbit coupling, which lowers free atoms of Tl, Pb, Bi and Po, the cohesive energy is too high.", "A label such as Cs1 counts that element's sites, in the structure's order.", "The formation energy is relative to bcc Cs, fcc Pb, solid I₂ and solid Br₂.", "Our list of phases has no other structure of this formula, so none was compared.", "Without spin–orbit coupling, the gap in r²SCAN+rVV10 of a halide of Tl or Pb is typically about 10% too narrow.", "With spin–orbit coupling a gap in r²SCAN+rVV10 is usually too narrow, so it needn't be nearer the real one than the gap without."], "values": {"formation_energy_eV_per_atom": -1.315, "energy_above_hull_meV_per_atom": 66, "cohesive_energy_eV_per_atom": 2.88, "band_gap_eV": 2.05, "gap_is_direct": true, "least_direct_gap_eV": 2.05, "density_g_per_cm3": 4.51, "volume_Å3_per_atom": 49.36, "magnetic_order": "none", "formation_energy_with_spin_orbit_eV_per_atom": -1.269, "band_gap_with_spin_orbit_eV": 1.09, "least_direct_gap_with_spin_orbit_eV": 1.09, "dimensions_of_bonding": 3, "is_polar": false, "nearest_neighbours_Å": {"Pb–Br": 2.91, "Pb–I": 3.14, "Cs–Br": 3.5, "Cs–I": 4.0}, "neighbours": {"Cs1": "12 I (8 at 4.32 and 4 at 4.43 Å) [CsI₁₂ cuboctahedron]", "Cs2": "5 Br (1 at 3.50 and 4 at 4.48 Å) and 4 I at 4.00 Å", "Pb": "1 Br at 2.91 Å and 5 I (4 at 3.14 and 1 at 3.23 Å) [PbBrI₅ octahedron, angles 85 to 95°]", "I1": "2 Pb at 3.23 Å (180° apart) and 4 Cs at 4.43 Å", "I2": "2 Pb at 3.14 Å (171° apart) and 4 Cs (2 at 4.00 and 2 at 4.32 Å)", "Br": "1 Pb at 2.91 Å and 5 Cs (1 at 3.50 and 4 at 4.48 Å)"}, "lowest_mixture_of_other_formulas": [{"formula": "CsPbI3", "space_group": "Pnma", "share_of_atoms": 0.694, "formation_energy_eV_per_atom": -1.196, "structure_is_from": "the Materials Project"}, {"formula": "Cs4PbBr6", "space_group": "R-3c", "share_of_atoms": 0.306, "formation_energy_eV_per_atom": -1.802, "structure_is_from": "the Materials Project"}], "energy_above_that_mixture_meV_per_atom": 66}, "structure": {"cell": {"a": 6.262, "c": 30.212}, "sites": [["Cs", "2a", 0, 0, 0], ["Cs", "4e", 0, 0, 0.1811], ["Pb", "4e", 0, 0, 0.393], ["I", "2b", 0, 0, 0.5], ["I", "8g", 0, 0.5, 0.0988], ["Br", "4e", 0, 0, 0.2969]], "relaxed_in": "r²SCAN+rVV10", "before_relaxation": {"source": "a calculated one from the Alexandria database", "space_group": "I4/mmm", "cell": {"a": 6.393, "c": 30.772}, "sites": [["Cs", "2a", 0, 0, 0], ["Cs", "4e", 0, 0, 0.1825], ["Pb", "4e", 0, 0, 0.3932], ["I", "2b", 0, 0, 0.5], ["I", "8g", 0, 0.5, 0.1009], ["Br", "4e", 0, 0, 0.2978]]}}, "notes_on_the_results": {"notes": ["Through its 5 I and 1 Br, Pb shares corners with 5 Pb (Pb–I–Pb 171 to 180°). That count leaves out Cs.", "No moments survive from a start with parallel spins.", "The band gap is direct, at the zone-boundary point k = (0.5, 0.5, 0). Here k is in the reciprocal axes of the conventional cell."], "on_the_method": {"known_error": "On compounds with a large volume per atom in our tests, it missed measured formation enthalpies by 0.06 eV per atom and volumes by 1.7% on average. Its competing phases and elements may have used any of our builds. Put on one zero, their energies agreed within 0.13 meV per atom in nine of ten, but about one magnetic run in fifty ended in another state."}}, "run_times": {"relaxation_and_ground_state": ["The learned potential PET-MAD, first guess at the structure, which DFT may not use (12 atoms): 11 s on 4 vCPUs (Intel Xeon).", "r²SCAN+rVV10 single point, 2 runs (12 atoms, 25 k-points): 11 s and 17 s (spin-polarised) on 4 vCPUs (Intel Xeon).", "r²SCAN+rVV10 relaxation, 2 runs (12 atoms): 10 s (72 k-points, 4 steps) and 11 s (25 k-points, 7 steps) on 16 vCPUs (Intel Xeon).", "r²SCAN+rVV10 single point with band energies (12 atoms, 25 k-points, bands at 26 k-points): 6 s on 16 vCPUs (Intel Xeon).", "r²SCAN+rVV10 single point with band energies (12 atoms, 25 k-points, bands at 8 k-points): 11 s on 4 vCPUs (Intel Xeon).", "r²SCAN+rVV10+SOC single point with band energies, 2 runs (12 atoms, 25 k-points): 21 s (bands at 8 k-points) and 31 s (with a search for the band edges over many further k-points) on 16 vCPUs (Intel Xeon).", "Together these used 24 vCPU-minutes."]}}